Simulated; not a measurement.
{"series": "ZnO with 2 X on cation sites, in a cell of 48 formula units, stress-free", "what_changes": "the element X", "about": "These values are gathered from the members' own records, and the series may have further members that aren't given here. A pair of members is compared in the methods that have both. The methods disagree on it if two put it in opposite orders, each by more than any stated margin, and it's otherwise too close to tell if one is within that margin. Signs are counted likewise. A percentage is null where the mean size is within the margin. Agreement between methods doesn't show that they're right.", "quantities": [{"quantity": "the rock salt phase's energy over the wurtzite phase's, in meV per formula unit", "methods_and_checks": ["DFT, from structures that the learned potential PET-MAD proposed. Each semilocal functional has its own relaxations, and any other method is a single point on those of r²SCAN+rVV10. Rock salt's cations are always quasi-random. The nearest checks against measurements follow, for r²SCAN+rVV10. The dopant's share past which rock salt is lower than wurtzite, against where it first appears in films: 33% off on 4 values (mark 25%). This missed our marks. It's 49% against 35 to 40% in AlScN, 37% against 58% in ZnMgO, and 19% against 30% in AlCrN."], "members": [{"member": "Mg", "r²SCAN+rVV10": 134.9, "r²SCAN": 188.6, "PBEsol": 205.5, "LDA": 196.2, "HSE06": 245.4}, {"member": "Be", "r²SCAN+rVV10": 192.9, "r²SCAN": 241.2, "PBEsol": 257.3, "LDA": 253.9, "HSE06": 291.6}, {"member": "Ca", "r²SCAN+rVV10": 131.4, "r²SCAN": 185.4, "PBEsol": 201.1, "LDA": 190.5, "HSE06": 243.3}, {"member": "Sr", "r²SCAN+rVV10": 159.9, "r²SCAN": 212.7, "PBEsol": 223.1, "LDA": 215.4, "HSE06": 268.3}, {"member": "Cd", "r²SCAN+rVV10": 148.7, "r²SCAN": 203.1, "PBEsol": 220.8, "LDA": 213.3, "HSE06": 261.9}, {"member": "Mn", "r²SCAN+rVV10": 143.5, "r²SCAN": 197.5, "PBEsol": 214.5, "LDA": 208.4, "HSE06": 253.3}, {"member": "Co", "note": "Its own record lists a doubt. In r²SCAN+rVV10 the wurtzite phase has almost no gap, for which the run's four k-points are few.", "r²SCAN+rVV10": 144.9, "r²SCAN": 199.4, "PBEsol": 223.2, "LDA": 215.2, "HSE06": 255.6}], "agreement": {"margin": 2.0, "all methods": {"on_each_member's_sign": {"agree": 7, "disagree": 0}, "on_each_pair's_order": {"agree": 18, "disagree": 1, "too_close_to_tell": 2}}, "r²SCAN against r²SCAN+rVV10": {"on_each_member's_sign": {"agree": 7, "disagree": 0}, "on_each_pair's_order": {"agree": 20, "disagree": 0, "too_close_to_tell": 1}, "mean_difference": 53.1, "mean_absolute_difference_as_percent_of_the_mean_size": 35.2, "mean_absolute_difference_in_changes_between_members_as_percent_of_their_mean_size": 9.2}, "PBEsol against r²SCAN+rVV10": {"on_each_member's_sign": {"agree": 7, "disagree": 0}, "on_each_pair's_order": {"agree": 18, "disagree": 1, "too_close_to_tell": 2}, "mean_difference": 69.9, "mean_absolute_difference_as_percent_of_the_mean_size": 46.3, "mean_absolute_difference_in_changes_between_members_as_percent_of_their_mean_size": 25.9}, "LDA against r²SCAN+rVV10": {"on_each_member's_sign": {"agree": 7, "disagree": 0}, "on_each_pair's_order": {"agree": 18, "disagree": 0, "too_close_to_tell": 3}, "mean_difference": 62.4, "mean_absolute_difference_as_percent_of_the_mean_size": 41.3, "mean_absolute_difference_in_changes_between_members_as_percent_of_their_mean_size": 24.9}, "HSE06 against r²SCAN+rVV10": {"on_each_member's_sign": {"agree": 7, "disagree": 0}, "on_each_pair's_order": {"agree": 20, "disagree": 0, "too_close_to_tell": 1}, "mean_difference": 109.0, "mean_absolute_difference_as_percent_of_the_mean_size": 72.3, "mean_absolute_difference_in_changes_between_members_as_percent_of_their_mean_size": 21.4}}}, {"quantity": "the wurtzite phase's gap, in eV", "methods_and_checks": ["DFT, from structures that the learned potential PET-MAD proposed. Each semilocal functional has its own relaxations, and any other method is a single point on those of r²SCAN+rVV10. The gap counts a defect's level. The nearest checks against measurements follow. The HSE06 gap, against AlScN, AlBN, AlYN and ZnMgO films: 12% off on 13 values (mark 10%); the changes are 39% off; 7 of 8 go the right way. This missed our marks."], "members": [{"member": "Mg", "r²SCAN+rVV10": 1.31, "r²SCAN": 1.36, "PBEsol": 0.81, "LDA": 0.91, "HSE06": 2.66}, {"member": "Be", "r²SCAN+rVV10": 1.34, "r²SCAN": 1.38, "PBEsol": 0.84, "LDA": 0.94, "HSE06": 2.69}, {"member": "Ca", "r²SCAN+rVV10": 1.33, "r²SCAN": 1.38, "PBEsol": 0.85, "LDA": 0.94, "HSE06": 2.68}, {"member": "Sr", "r²SCAN+rVV10": 1.31, "r²SCAN": 1.35, "PBEsol": 0.83, "LDA": 0.91, "HSE06": 2.64}, {"member": "Cd", "r²SCAN+rVV10": 1.12, "r²SCAN": 1.17, "PBEsol": 0.64, "LDA": 0.72, "HSE06": 2.46}, {"member": "Mn", "r²SCAN+rVV10": 0.29, "r²SCAN": 0.34, "PBEsol": 0.0, "LDA": 0.0, "HSE06": 1.85}, {"member": "Co", "note": "Its own record lists a doubt. In r²SCAN+rVV10 the wurtzite phase has almost no gap, for which the run's four k-points are few.", "r²SCAN+rVV10": 0.09, "r²SCAN": 0.14, "PBEsol": 0.0, "LDA": 0.0, "HSE06": 2.05}], "agreement": {"margin": 0.03, "all methods": {"on_each_member's_sign": {"agree": 5, "disagree": 0, "too_close_to_tell": 2}, "on_each_pair's_order": {"agree": 14, "disagree": 1, "too_close_to_tell": 6}}, "r²SCAN against r²SCAN+rVV10": {"on_each_member's_sign": {"agree": 7, "disagree": 0}, "on_each_pair's_order": {"agree": 15, "disagree": 0, "too_close_to_tell": 6}, "mean_difference": 0.0471, "mean_absolute_difference_as_percent_of_the_mean_size": 4.9, "mean_absolute_difference_in_changes_between_members_as_percent_of_their_mean_size": 0.8}, "PBEsol against r²SCAN+rVV10": {"on_each_member's_sign": {"agree": 5, "disagree": 0, "too_close_to_tell": 2}, "on_each_pair's_order": {"agree": 14, "disagree": 0, "too_close_to_tell": 7}, "mean_difference": -0.403, "mean_absolute_difference_as_percent_of_the_mean_size": 41.5, "mean_absolute_difference_in_changes_between_members_as_percent_of_their_mean_size": 27.4}, "LDA against r²SCAN+rVV10": {"on_each_member's_sign": {"agree": 5, "disagree": 0, "too_close_to_tell": 2}, "on_each_pair's_order": {"agree": 14, "disagree": 0, "too_close_to_tell": 7}, "mean_difference": -0.339, "mean_absolute_difference_as_percent_of_the_mean_size": 34.9, "mean_absolute_difference_in_changes_between_members_as_percent_of_their_mean_size": 19.3}, "HSE06 against r²SCAN+rVV10": {"on_each_member's_sign": {"agree": 7, "disagree": 0}, "on_each_pair's_order": {"agree": 14, "disagree": 1, "too_close_to_tell": 6}, "mean_difference": 1.46, "mean_absolute_difference_as_percent_of_the_mean_size": 150.8, "mean_absolute_difference_in_changes_between_members_as_percent_of_their_mean_size": 38.7}}}, {"quantity": "the barrier to uniform reversal by the layered hexagonal structure, in meV per formula unit", "methods_and_checks": ["DFT, from structures that the learned potential PET-MAD proposed. Each semilocal functional has its own relaxations, and any other method is a single point on those of r²SCAN+rVV10. A barrier is its top over the starting state, so it leaves out the larger climb from any lower structure on the way. Barriers have no measured values. The nearest checks against measurements follow, for r²SCAN+rVV10. The steepest slope of a uniform reversal's energy against its polarisation, in stress-free cells, against alloy films' coercive fields: 4.0 times as large on 9 values (mark 50%). This missed our marks. In clamped AlScN it's 6 times. Films switch by nuclei and moving walls. That slope's relative changes, against those of coercive fields: the changes are 39% off; 12 of 14 go the right way. This met our marks."], "members": [{"member": "Mg", "r²SCAN+rVV10": 99.9, "r²SCAN": 111.1, "PBEsol": 113.8, "LDA": 115.6, "HSE06": 123.7}, {"member": "Be", "r²SCAN+rVV10": 128.1, "r²SCAN": 137.2, "PBEsol": 139.2, "LDA": 143.8, "HSE06": 147.4}, {"member": "Ca", "r²SCAN+rVV10": 100.3, "r²SCAN": 111.5, "PBEsol": 113.6, "LDA": 114.9, "HSE06": 124.3}, {"member": "Sr", "r²SCAN+rVV10": 116.2, "r²SCAN": 126.5, "PBEsol": 126.2, "LDA": 129.3, "HSE06": 137.6}, {"member": "Cd", "r²SCAN+rVV10": 106.9, "r²SCAN": 118.1, "PBEsol": 120.7, "LDA": 123.3, "HSE06": 131.0}, {"member": "Mn", "note": "Its own record lists a doubt. In r²SCAN+rVV10 the top of the route by the layered hexagonal structure has almost no gap, for which the run's four k-points are few.", "r²SCAN+rVV10": 103.6, "r²SCAN": 114.8, "PBEsol": 115.9, "LDA": 118.3, "HSE06": 126.8}, {"member": "Co", "note": "Its own record lists a doubt. In r²SCAN+rVV10 the wurtzite phase has almost no gap, for which the run's four k-points are few.", "r²SCAN+rVV10": 107.9, "r²SCAN": 119.3, "PBEsol": 121.8, "LDA": 123.2, "HSE06": 132.4}], "agreement": {"margin": 2.0, "all methods": {"on_each_member's_sign": {"agree": 7, "disagree": 0}, "on_each_pair's_order": {"agree": 19, "disagree": 0, "too_close_to_tell": 2}}, "r²SCAN against r²SCAN+rVV10": {"on_each_member's_sign": {"agree": 7, "disagree": 0}, "on_each_pair's_order": {"agree": 19, "disagree": 0, "too_close_to_tell": 2}, "mean_difference": 10.8, "mean_absolute_difference_as_percent_of_the_mean_size": 9.9, "mean_absolute_difference_in_changes_between_members_as_percent_of_their_mean_size": 7.2}, "PBEsol against r²SCAN+rVV10": {"on_each_member's_sign": {"agree": 7, "disagree": 0}, "on_each_pair's_order": {"agree": 19, "disagree": 0, "too_close_to_tell": 2}, "mean_difference": 12.6, "mean_absolute_difference_as_percent_of_the_mean_size": 11.6, "mean_absolute_difference_in_changes_between_members_as_percent_of_their_mean_size": 15.6}, "LDA against r²SCAN+rVV10": {"on_each_member's_sign": {"agree": 7, "disagree": 0}, "on_each_pair's_order": {"agree": 19, "disagree": 0, "too_close_to_tell": 2}, "mean_difference": 15.1, "mean_absolute_difference_as_percent_of_the_mean_size": 13.8, "mean_absolute_difference_in_changes_between_members_as_percent_of_their_mean_size": 10.9}, "HSE06 against r²SCAN+rVV10": {"on_each_member's_sign": {"agree": 7, "disagree": 0}, "on_each_pair's_order": {"agree": 19, "disagree": 0, "too_close_to_tell": 2}, "mean_difference": 22.9, "mean_absolute_difference_as_percent_of_the_mean_size": 21.0, "mean_absolute_difference_in_changes_between_members_as_percent_of_their_mean_size": 18.1}}}, {"quantity": "the barrier on the lowest free path found, in meV per formula unit", "methods_and_checks": ["DFT, from structures that the learned potential PET-MAD proposed. Each semilocal functional has its own relaxations, and any other method is a single point on those of r²SCAN+rVV10. A barrier is its top over the starting state, so it leaves out the larger climb from any lower structure on the way. On a free path the rows of atoms needn't reverse in step, so its barrier depends on the cell's size. The main method is r²SCAN+rVV10. The other methods have only the saddle that is highest in the main one. Barriers have no measured values. The nearest checks against measurements follow, for r²SCAN+rVV10. The steepest slope of a uniform reversal's energy against its polarisation, in stress-free cells, against alloy films' coercive fields: 4.0 times as large on 9 values (mark 50%). This missed our marks. In clamped AlScN it's 6 times. Films switch by nuclei and moving walls. That slope's relative changes, against those of coercive fields: the changes are 39% off; 12 of 14 go the right way. This met our marks."], "members": [{"member": "Mg", "r²SCAN+rVV10": 64.0, "r²SCAN": 58.8, "PBEsol": 56.9, "LDA": 64.4, "HSE06": 52.4}, {"member": "Be", "r²SCAN+rVV10": 62.0, "r²SCAN": 56.7, "PBEsol": 54.9, "LDA": 62.3, "HSE06": 49.7}, {"member": "Ca", "r²SCAN+rVV10": 60.8, "r²SCAN": 55.8, "PBEsol": 53.9, "LDA": 61.2, "HSE06": 49.6}, {"member": "Sr", "r²SCAN+rVV10": 59.2, "r²SCAN": 54.3, "PBEsol": 52.5, "LDA": 59.3, "HSE06": 48.3}, {"member": "Cd", "r²SCAN+rVV10": 64.5, "r²SCAN": 58.9, "PBEsol": 56.7, "LDA": 64.3, "HSE06": 51.7}, {"member": "Mn", "r²SCAN+rVV10": 65.3, "r²SCAN": 59.8, "PBEsol": 57.1, "LDA": 64.7, "HSE06": 53.0}, {"member": "Co", "note": "Its own record lists a doubt. In r²SCAN+rVV10 the wurtzite phase has almost no gap, for which the run's four k-points are few. In r²SCAN+rVV10 the free path's top has almost no gap, for which the run's four k-points are few.", "r²SCAN+rVV10": 66.3, "r²SCAN": 61.2, "PBEsol": 58.3, "LDA": 65.4, "HSE06": 55.1}], "agreement": {"margin": 2.0, "all methods": {"on_each_member's_sign": {"agree": 7, "disagree": 0}, "on_each_pair's_order": {"agree": 10, "disagree": 0, "too_close_to_tell": 11}}, "r²SCAN against r²SCAN+rVV10": {"on_each_member's_sign": {"agree": 7, "disagree": 0}, "on_each_pair's_order": {"agree": 13, "disagree": 0, "too_close_to_tell": 8}, "mean_difference": -5.23, "mean_absolute_difference_as_percent_of_the_mean_size": 8.3, "mean_absolute_difference_in_changes_between_members_as_percent_of_their_mean_size": 10.1}, "PBEsol against r²SCAN+rVV10": {"on_each_member's_sign": {"agree": 7, "disagree": 0}, "on_each_pair's_order": {"agree": 11, "disagree": 0, "too_close_to_tell": 10}, "mean_difference": -7.4, "mean_absolute_difference_as_percent_of_the_mean_size": 11.7, "mean_absolute_difference_in_changes_between_members_as_percent_of_their_mean_size": 22.6}, "LDA against r²SCAN+rVV10": {"on_each_member's_sign": {"agree": 7, "disagree": 0}, "on_each_pair's_order": {"agree": 11, "disagree": 0, "too_close_to_tell": 10}, "mean_difference": -0.0714, "mean_absolute_difference_as_percent_of_the_mean_size": 0.7, "mean_absolute_difference_in_changes_between_members_as_percent_of_their_mean_size": 19.5}, "HSE06 against r²SCAN+rVV10": {"on_each_member's_sign": {"agree": 7, "disagree": 0}, "on_each_pair's_order": {"agree": 11, "disagree": 0, "too_close_to_tell": 10}, "mean_difference": -11.8, "mean_absolute_difference_as_percent_of_the_mean_size": 18.6, "mean_absolute_difference_in_changes_between_members_as_percent_of_their_mean_size": 27.4}}}, {"quantity": "the polarisation that reverses by the layered hexagonal structure, in μC/cm²", "methods_and_checks": ["DFT, from structures that the learned potential PET-MAD proposed. Each semilocal functional has its own relaxations, and any other method is a single point on those of r²SCAN+rVV10. The nearest checks against measurements follow, for r²SCAN+rVV10. The polarisation, against the remanent one of AlScN, AlBN, AlYN, AlGdN, GaScN and ZnMgO films: 7% off on 15 values (mark 10%); the changes are 37% off; 6 of 6 go the right way. This met our marks."], "members": [{"member": "Mg", "r²SCAN+rVV10": 85.1, "r²SCAN": 84.6, "PBEsol": 85.3, "LDA": 87.9}, {"member": "Be", "r²SCAN+rVV10": 86.9, "r²SCAN": 86.4, "PBEsol": 87.1, "LDA": 89.8}, {"member": "Ca", "r²SCAN+rVV10": 83.5, "r²SCAN": 83.0, "PBEsol": 83.9, "LDA": 86.4}, {"member": "Sr", "r²SCAN+rVV10": 83.2, "r²SCAN": 82.6, "PBEsol": 83.4, "LDA": 85.9}, {"member": "Cd", "r²SCAN+rVV10": 84.5, "r²SCAN": 83.9, "PBEsol": 84.8, "LDA": 87.4}, {"member": "Mn", "note": "No value, for a reason that its own record gives."}, {"member": "Co", "note": "No value, for a reason that its own record gives."}], "agreement": {"margin": 0.3, "all methods": {"on_each_member's_sign": {"agree": 5, "disagree": 0}, "on_each_pair's_order": {"agree": 9, "disagree": 0, "too_close_to_tell": 1}}, "r²SCAN against r²SCAN+rVV10": {"on_each_member's_sign": {"agree": 5, "disagree": 0}, "on_each_pair's_order": {"agree": 9, "disagree": 0, "too_close_to_tell": 1}, "mean_difference": -0.54, "mean_absolute_difference_as_percent_of_the_mean_size": 0.6, "mean_absolute_difference_in_changes_between_members_as_percent_of_their_mean_size": 3.3}, "PBEsol against r²SCAN+rVV10": {"on_each_member's_sign": {"agree": 5, "disagree": 0}, "on_each_pair's_order": {"agree": 9, "disagree": 0, "too_close_to_tell": 1}, "mean_difference": 0.26, "mean_absolute_difference_as_percent_of_the_mean_size": 0.3, "mean_absolute_difference_in_changes_between_members_as_percent_of_their_mean_size": 5.6}, "LDA against r²SCAN+rVV10": {"on_each_member's_sign": {"agree": 5, "disagree": 0}, "on_each_pair's_order": {"agree": 9, "disagree": 0, "too_close_to_tell": 1}, "mean_difference": 2.84, "mean_absolute_difference_as_percent_of_the_mean_size": 3.4, "mean_absolute_difference_in_changes_between_members_as_percent_of_their_mean_size": 5.6}}}]}